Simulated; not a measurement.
{"formula": "Rb2CeScSe4", "space_group": "P2/m", "property": "magnetic ground state among collinear orders", "method": {"name": "r²SCAN+rVV10", "program": "dft", "known_error": "On compounds of Ce, Yb and the actinides in our tests, it told rightly whether a magnet has a net moment or is an antiferromagnet in 29 of 41, and gave moments to 30 of 43 that have no magnetic order. Its competing phases and elements may have used any of our builds. Put on one zero, their energies agreed within 0.13 meV per atom in nine of ten, but about one magnetic run in fifty ended in another state."}, "notes": ["The moments are spins alone, and a site's is that within a sphere whose radius is about 0.4 of its atom's shortest bond.", "r²SCAN leaves the 4f electron of trivalent Ce at the Fermi level, which can make an insulator a metal. A partly filled 4f shell has several states in r²SCAN, and a calculation can end in one that is up to 0.1 eV per atom above the lowest.", "Beside the open 4f shell of trivalent Ce, Eu or Yb, the gap in r²SCAN+rVV10 usually opens at the 4f levels, and was 4 to 8 times too narrow in our tests on five oxides.", "The moment on Ce is the spin alone, without the orbital moment, which opposes the spin and is usually larger."], "caution": "Some of these results are doubtful; see the notes after them.", "structure": {"cell": {"a": 7.282, "b": 4.197, "c": 8.233, "beta": 107}, "sites": [["Rb", "1a", 0, 0, 0], ["Rb", "1e", 0.5, 0.5, 0], ["Ce", "1f", 0, 0.5, 0.5], ["Sc", "1g", 0.5, 0, 0.5], ["Se", "2m", 0.2534, 0, 0.6987], ["Se", "2n", 0.2875, 0.5, 0.3092]], "relaxed_in": "r²SCAN+rVV10", "starting_structure": "a calculated one from the Alexandria database"}, "values": {"magnetic_order": "ferromagnetic", "kind_of_order_is_decided_in_this_method": false, "net_moment_μB_per_formula_unit": 1.0, "magnetisation_T": 0.048, "site_moments_μB": {"Ce": 1.0}, "list_of_orders": [{"order": "spins opposed in all of the Ce–Ce pairs at 4.20 Å, none at 7.28 Å and all at 8.23 Å", "energy_meV_per_magnetic_atom": -0.5}, {"order": "spins opposed in all of the Ce–Ce pairs at 4.20 Å, none at 7.28 Å and none at 8.23 Å", "energy_meV_per_magnetic_atom": -0.3}, {"order": "spins opposed in none of the Ce–Ce pairs at 4.20 Å, all at 7.28 Å and all at 8.23 Å", "energy_meV_per_magnetic_atom": -0.2}, {"order": "spins opposed in none of the Ce–Ce pairs at 4.20 Å, none at 7.28 Å and all at 8.23 Å", "energy_meV_per_magnetic_atom": -0.1}, {"order": "parallel spins", "energy_meV_per_magnetic_atom": 0}]}, "ground_state": {"method": "r²SCAN+rVV10", "program": "dft", "energy_above_hull_meV_per_atom": 29}, "notes_on_the_results": {"notes": ["By their coarse meshes of k-points, the list's energies can be several meV off.", "The lowest orders that were compared lie within 1 meV per magnetic atom of each other, so in this method the crystal would order only below about 10 K, if at all, unless other pairs of spins couple more strongly.", "The magnetic order is undecided, since the lowest states are too close to rank with confidence. One of them has opposed spins and no net moment, and the values are for another.", "No state is clearly lower than this one, of those found from nine collinear starts. The list's distances and energies, per Ce, are from rougher runs with fewer k-points, on the structure relaxed from parallel spins. With the full k-points, and relaxed only where that promised a gain, the best other state lies 0.3 meV per Ce lower. That is so slight that parallel spins are shown by convention. The gap depends on the order: in r²SCAN+rVV10 and on the same k-points, another state, with opposed spins and no net moment, has a gap that is 0.06 eV wider. The list leaves out further states, from 0.0 up."]}}